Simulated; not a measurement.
{"formula": "CdS", "space_group": "P6_3mc", "property": "point defect", "of": {"defect": "N on S's site"}, "method": {"name": "HSE06 supercell at one k-point, with the atoms relaxed from where r²SCAN+rVV10 left them after a search in PBEsol, and corrected for its size, with r²SCAN+rVV10's changes of energy in a larger supercell of 96 atoms", "program": "VASP 6.6.1, with our DFT code for the band gap and the permittivities, and pydefect 0.10.1 for the correction", "known_error": "Only two deep acceptors' levels were checked, which were 0.06 and 0.13 eV deeper than measured; those tests had no larger supercell and no relaxation in the hybrid."}, "notes": ["Charges from +3 to −1 were calculated, in a supercell of 48 atoms whose images lie 10.7 Å apart. There, at one mean-value k-point, away from Γ, VASP relaxed 24 defect structures with PBEsol, and then, with r²SCAN+rVV10, the best at each charge that the defect held. A relaxation stops, often at its first step in the second functional, once it is predicted to gain under 4 meV more in the first or 8 meV in the second, and that gain is counted. One that runs out of steps may have up to 50 meV left. The size correction (after Kumagai and Oba) uses a static permittivity of 8.5 to 9.1 by axis.", "Only the nearest neighbours are listed, so longer bonds may be left out.", "The remaining notes are on the crystal's structure and ground state.", "The gap in r²SCAN+rVV10 is typically 20 to 30% too narrow, by our tests."], "caution": "Some of these results are doubtful; see the notes after them.", "structure": {"cell": {"a": 4.145, "c": 6.733}, "sites": [["Cd", "2b", "1/3", "2/3", 0], ["S", "2b", "1/3", "2/3", 0.377]], "relaxed_in": "r²SCAN+rVV10", "starting_structure": "a measured one from the Crystallography Open Database"}, "values": {"host_band_gap_eV": 2.23, "stable_charges": null, "transition_levels": [{"charges": "+2/0", "above_valence_band_eV": null, "below_conduction_band_eV": null}, {"charges": "0/-1", "above_valence_band_eV": 0.64, "below_conduction_band_eV": 1.59}], "capture_of_a_carrier": {"charge_before": 0, "captures": "electron", "zero_phonon_line_eV": 1.59, "relaxation_energy_eV": 0.56, "mean_phonon_energy_meV": 27, "huang_rhys_factor": 20.8, "classical_barrier_to_nonradiative_capture_eV": 0.48, "emission_peak_if_radiative_eV": 1.03, "emission_width_at_300_K_eV": 0.42}}, "ground_state": {"method": "r²SCAN+rVV10", "program": "our DFT code", "energy_above_hull_meV_per_atom": 0, "magnetic_order": "none"}, "notes_on_the_results": {"notes": ["VASP then relaxed the perfect cell and six of the defect's structures in HSE06, on the same lattice but without dispersion forces. The perfect cell's atoms hardly moved. The valence-band top is the perfect cell's highest level, moved by r²SCAN's step from its k-point to the true top, and the gap of 2.2 eV is HSE06's by our DFT code.", "The study in r²SCAN has these doubts. The closed shell at a charge of +1 came out unstable beside a stable open one, from whose structure it wasn't started. So a lower form or spin of it may have been missed, and its energy and levels aren't settled. The hybrid started only from its structures, so a level beside a charge of +1 isn't settled here either.", "With r²SCAN+rVV10, VASP also relaxed the states that are stable or nearly so in a larger supercell, of 96 atoms whose images lie 13.5 Å apart, and corrected them likewise. That changed their energies by +0.15 eV at +3, +0.12 eV at +2, +0.12 eV at +1, −0.02 eV at 0 and −0.02 eV at −1. HSE06 wasn't run in that cell, and its energies at those charges are given the same changes.", "As the Fermi level rises through the gap, the defect's charge seems to go from +2 to 0, then −1. (+2/0) isn't settled, and came out 0.51 eV above the valence-band top and 1.72 eV below the conduction-band bottom. It takes more than one electron at once (negative U), and there the charge +1 lies 0.15 eV higher. (0/−1) lies 0.64 eV above the valence-band top and 1.59 eV below the conduction-band bottom.", "Counting from the valence-band top, the study from r²SCAN+rVV10's energies, in the same gap, has (+2/0) at 0.26 eV; (0/−1) at 0.64 eV. Not all of that study's levels are settled.", "At a charge of −1, it has 4 Cd at 2.17 Å, where S had 4 Cd at 2.53 Å. At a charge of 0, with one unpaired electron and 74% of the atoms' spin on one N, it has 4 Cd at 2.24 to 2.39 Å, where S had 4 Cd at 2.53 Å. At a charge of +2, with one unpaired electron and 89% of the atoms' spin on one N and one S, it has 1 S at 1.67 Å and 3 Cd at 2.32 to 2.40 Å, where S had 4 Cd at 2.53 Å, and lies 1.4 Å off the site, and one S atom has moved 1.4 Å towards the defect's site.", "At a charge of +3 it can rearrange, but the best such structure that was found misses being stable by 0.22 eV where it comes nearest: it has 1 S at 1.57 Å and 2 Cd at 2.24 Å, where S had 4 Cd at 2.53 Å, and lies 1.1 Å off the site, and one S atom has moved 2.0 Å towards the defect's site.", "The defect's own relaxation in HSE06 gained 0.02 eV at +3, 0.02 eV at +2, 0.01 eV at +1, 0.10 eV at 0 and 0.00 eV at −1.", "At a charge of 0 the defect can capture an electron from the conduction-band bottom, which frees 1.59 eV. The atoms then move, by 3.2 amu^½ Å in mass-weighted distance, and give 0.56 eV to phonons, so the emission peaks at 1.03 eV. Of that relaxation, 0.13 eV is the correction for the cell's size, mostly for the ions' polarisation beyond it. The motion and its forces are only those within the cell. By the forces that set off that motion, the phonons' mean energy is 27 meV, and so the Huang–Rhys factor is 21. That makes the band 0.29 eV wide at half its height in the cold, and 0.42 eV at 300 K. The two states' parabolas cross 0.48 eV up, which is the classical barrier to capture without light. Any error in HSE06's gap passes into these energies. Stiff modes rule the phonons' mean energy, so the Huang–Rhys factor is a lower bound. In our one test, HSE06 put the emission of C in GaN 0.6 eV too low."]}, "run_times": {"this_property": ["Our DFT code, r²SCAN single point, 2 runs (4 atoms): 6 s (144 k-points) and 8 s (486 k-points) on 4 vCPUs (AMD EPYC).", "Our DFT code, r²SCAN single point with band energies, 3 runs (4 atoms): from 5 s (144 k-points, bands at 3 k-points) to 6 s (245 k-points, bands at 4 k-points) on 4 vCPUs (AMD EPYC), summing to 17 s.", "Our DFT code, HSE06 single point (4 atoms, 144 k-points): 10 s on 16 vCPUs (AMD EPYC).", "Our DFT code, r²SCAN DFPT Γ-point phonons, permittivity and Born charges with their ground state (4 atoms, 196 k-points, 600-point k-mesh for the density and further k-points of its own for the field's response): 61 s on 4 vCPUs (AMD EPYC).", "pydefect, finite-size charge corrections, 39 runs: 2 to 4 s each on 4 vCPUs, summing to 87 s.", "Its runs, timed or not, include those on the perfect crystal, and the semilocal search for the defect's structures."]}}